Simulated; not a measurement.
{"formula": "Ca2Ni2Zn3", "space_group": "C2/m", "property": "electron–phonon coupling and superconductivity", "method": {"name": "Harmonic phonons and their coupling to the electrons by linear response in r²SCAN, without spin–orbit coupling, and then the isotropic Eliashberg equations, with an assumed μ* of 0.13, the conventional value (arXiv:cond-mat/9604124), which we take at the phonons' root mean square energy", "program": "dft", "known_error": "In our tests on 39 superconductors it gave 0.3 to 5.5 times the measured transition temperature, and typically 1.3 times, on 20 its λ was typically 1.5 times the value inferred from experiment, and a few metals that hardly superconduct, or don't, got transitions of up to 12 K."}, "notes": ["The mesh of phonons stands for a supercell 12 Å wide. The electrons' smearing of 0.4 eV, with which the phonons were calculated, can hide a weak charge-density wave. For the sums over the Fermi surface, the phonons and their coupling were interpolated onto a much denser mesh.", "A transition temperature of zero means that none was found down to 0.1 K."], "values": {"electron_phonon_coupling_lambda": 0.33, "lambda_by_the_element_that_moves": {"Ca": 0.08, "Ni": 0.09, "Zn": 0.16}, "three_lowest_branches_share_of_lambda_percent": 31, "most_strongly_coupled_share_of_the_zone_that_gives_half_of_lambda_percent": 45, "superconducting_temperature_K": 0.0, "superconducting_temperature_at_other_mu_star_K": {"0.10": 0.16, "0.16": 0}, "superconducting_temperature_anisotropic_K": 0.0, "sommerfeld_coefficient_with_phonon_enhancement_mJ_per_K2_per_mol_of_formula_units": 12, "states_of_both_spins_at_fermi_level_per_eV_per_atom": 0.52, "plasma_energy_eV": 4.6, "root_mean_square_fermi_speed_1e6_m_per_s": 0.52, "coupling_weighted_logarithmic_mean_phonon_energy_meV": 14, "coupling_weighted_root_mean_square_phonon_energy_meV": 16, "lambda_times_mean_square_phonon_energy_meV2": 88, "phonon_energy_below_which_half_of_lambda_lies_meV": 14, "highest_phonon_energy_meV": 32}, "structure": {"cell": {"a": 10.207, "b": 3.984, "c": 7.003, "beta": 117.89}, "sites": [["Ca", "4i", 0.3625, 0, 0.2319], ["Ni", "4i", 0.3758, 0, 0.8043], ["Zn", "2a", 0, 0, 0], ["Zn", "4i", 0.156, 0, 0.4315]], "relaxed_in": "r²SCAN", "starting_structure": "a calculated one from the Open Quantum Materials Database"}, "ground_state": {"method": "r²SCAN", "program": "dft", "energy_above_hull_meV_per_atom": 0, "magnetic_order": "none"}, "notes_on_the_results": {"notes": ["With an eighth of the points on the mesh for the Fermi surface, λ comes out within 1%. The full mesh's density of states is within 3% of the converged one. The phonons' own mesh wasn't refined. At q = (0, 0, 0.5), q = (0.5, 0.5, 0), q = (0.5, 0.5, 0.5), q = (0.5, 0.5, −0.5) and q = (1, 0, 0) in the reciprocal axes of the cell that is given, where a distortion would double the primitive cell, the phonons are merely interpolated, so an instability there could be missed."]}, "run_times": {"this_property": ["r²SCAN single point (7 atoms, 72 k-points): 8 s on 4 vCPUs (Intel Xeon).", "r²SCAN single point (7 atoms, 756 k-points): 12 s on 16 vCPUs (Intel Xeon).", "r²SCAN relaxation (7 atoms, 288 k-points, 3 steps): 10 s on 16 vCPUs (Intel Xeon).", "r²SCAN DFPT electron–phonon coupling with its ground state, Boltzmann resistivity and Eliashberg equations (7 atoms, 324 k-points, 12-point q-mesh, 6,144-point fine k- and q-mesh): 45 min on 60 vCPUs (Intel Xeon).", "Together these used 45 vCPU-hours."]}}